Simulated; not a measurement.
{"formula": "KCuSeBr6", "space_group": "C2", "property": "relaxed structure and formation energy", "method": {"name": "r²SCAN+rVV10", "program": "dft"}, "notes": ["A learned potential took the relaxation's first steps, and DFT finished it. No distortion of lower symmetry was looked for, except any that an order of spins or orbitals brings, so the crystal may be unstable against one.", "The hull is built from a list of measured and predicted phases of these elements, in the same method. Most of those were relaxed by a learned potential and then loosely by DFT, which in a few left the potential's cell as it was.", "In our tests the cohesive energies of 22 transition metals missed by 0.4 eV per atom on average, and a compound carries its elements' errors in proportion.", "A label such as Br1 counts that element's sites, in the structure's order.", "The formation energy is relative to bcc K, fcc Cu, trigonal Se and solid Br₂.", "Our list of phases has no other structure of this formula, so none was compared.", "r²SCAN binds monovalent Cu in halides too weakly against divalent Cu and the metal, by 0.3 to 0.5 eV for each Cu atom in our tests against measurement. So it makes the real CuCl, CuBr and CuI unstable, and halides with less Cu too stable.", "r²SCAN+rVV10 puts Cu's and Ag's filled d levels too high, so such a compound's gap is typically 1 to 2 eV too narrow, and can close."], "structure": {"cell": {"a": 6.513, "b": 12.775, "c": 6.783, "beta": 98.48}, "sites": [["K", "2a", 0, 0, 0], ["Cu", "2b", 0, 0.4007, 0.5], ["Se", "2b", 0, 0.6921, 0.5], ["Br", "4c", 0.1548, 0.5329, 0.3038], ["Br", "4c", 0.2059, 0.8224, 0.3073], ["Br", "4c", 0.202, 0.2085, 0.2117]], "relaxed_in": "r²SCAN+rVV10", "before_relaxation": {"source": "a calculated one from the Alexandria database", "space_group": "C2", "cell": {"a": 6.71, "b": 13.057, "c": 7.142, "beta": 98.18}, "sites": [["K", "2a", 0, 0, 0], ["Cu", "2b", 0, 0.4033, 0.5], ["Se", "2b", 0, 0.6928, 0.5], ["Br", "4c", 0.1581, 0.5356, 0.3202], ["Br", "4c", 0.2118, 0.8222, 0.3184], ["Br", "4c", 0.2161, 0.2062, 0.2187]]}}, "values": {"formation_energy_eV_per_atom": -0.561, "energy_above_hull_meV_per_atom": 109, "cohesive_energy_eV_per_atom": 2.41, "band_gap_eV": 1.0, "gap_is_direct": false, "least_direct_gap_eV": 1.05, "density_g_per_cm3": 3.93, "volume_Å3_per_atom": 31.01, "magnetic_order": "none", "dimensions_of_bonding": 3, "is_polar": true, "nearest_neighbours_Å": {"Cu–Br": 2.37, "Se–Br": 2.55, "K–Br": 3.21}, "neighbours": {"K": "6 Br (2 at 3.21, 2 at 3.24 and 2 at 3.29 Å) [KBr₆ octahedron, angles 68 to 104°]", "Cu": "4 Br (2 at 2.37 and 2 at 2.46 Å) [CuBr₄, with angles of 93, 103, 111 and 130°]", "Se": "6 Br (2 at 2.55, 2 at 2.61 and 2 at 2.71 Å) [SeBr₆ octahedron, angles 83 to 101°]", "Br1": "1 Cu at 2.46 Å, 1 Se at 2.71 Å (Cu–Br–Se 92°) and 1 K at 3.29 Å", "Br2": "1 Cu at 2.37 Å, 1 Se at 2.61 Å (Cu–Br–Se 115°) and 1 K at 3.24 Å", "Br3": "1 Se at 2.55 Å and 1 K at 3.21 Å"}, "lowest_mixture_of_other_formulas": [{"formula": "K2SeBr6", "space_group": "P2_1/c", "share_of_atoms": 0.5, "formation_energy_eV_per_atom": -1.016, "structure_is_by_analogy": true}, {"formula": "CuBr2", "space_group": "C2/m", "share_of_atoms": 0.333, "formation_energy_eV_per_atom": -0.422, "structure_is_from": "the Materials Project"}, {"formula": "SeBr4", "space_group": "C2/c", "share_of_atoms": 0.139, "formation_energy_eV_per_atom": -0.154, "structure_is_by_analogy": true}, {"formula": "Se", "share_of_atoms": 0.028}], "energy_above_that_mixture_meV_per_atom": 109}, "notes_on_the_results": {"notes": ["Through its 4 Br, Cu shares an edge with 1 Se, and corners with 2 Se. Through its 6 Br, Se shares an edge with 1 Cu, and corners with 2 Cu. That count leaves out K.", "No moments survive from a start with parallel spins.", "The band gap is indirect, from a point near k = (0.17, 1, 0.02) to a point near k = (0.2, 0, −0.29). The least direct gap lies at a point near k = (0.18, 0, −0.28). Here k is in the reciprocal axes of the conventional cell."], "on_the_method": {"known_error": "On compounds with a large volume per atom in our tests, it missed measured formation enthalpies by 0.06 eV per atom and volumes by 1.7% on average. Its competing phases and elements may have used any of our builds. Put on one zero, their energies agreed within 0.13 meV per atom in nine of ten, but about one magnetic run in fifty ended in another state."}}, "run_times": {"relaxation_and_ground_state": ["The learned potential PET-MAD, first guess at the structure, which DFT may not use (9 atoms): 10 s on 4 vCPUs (AMD EPYC).", "r²SCAN+rVV10 single point, 2 runs (9 atoms): 26 s (36 k-points, spin-polarised) and 30 s (144 k-points) on 4 vCPUs (Intel Xeon).", "r²SCAN+rVV10 relaxation (9 atoms, 36 k-points, 7 steps): 17 s on 16 vCPUs (Intel Xeon).", "r²SCAN+rVV10 single point with band energies (9 atoms, 36 k-points, bands at 93 k-points): 15 s on 16 vCPUs (Intel Xeon).", "r²SCAN+rVV10 single point with band energies, 2 runs (9 atoms, 36 k-points): 20 s (bands at 28 k-points) and 24 s (bands at 30 k-points) on 4 vCPUs (Intel Xeon).", "Together these used 16 vCPU-minutes."]}}